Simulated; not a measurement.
{"formula": "Pd8SnAs2", "space_group": "P-1", "property": "relaxed structure and formation energy", "method": {"name": "r²SCAN", "program": "dft", "known_error": "On alloys and other crystals with few anions or none in our tests, it missed measured formation enthalpies by 0.05 eV per atom and volumes by 1.5% on average. Its competing phases and elements may have used any of our builds. Put on one zero, their energies agreed within 0.13 meV per atom in nine of ten, but about one magnetic run in fifty ended in another state."}, "notes": ["A learned potential took the relaxation's first steps, and DFT finished it. No distortion of lower symmetry was looked for, except any that an order of spins or orbitals brings, so the crystal may be unstable against one.", "The values with spin–orbit coupling rest on a further run, with no atom moved. All the others leave it out.", "The hull is built from a list of measured and predicted phases of these elements, in the same method. Most of those were relaxed by a learned potential and then loosely by DFT, which in a few left the potential's cell as it was.", "In our tests the cohesive energies of 22 transition metals missed by 0.4 eV per atom on average, and a compound carries its elements' errors in proportion.", "The states at the Fermi level are averaged over about 0.1 eV.", "A label such as Pd1 counts that element's sites, in the structure's order.", "Our list of phases has no other structure of this formula, so none was compared.", "r²SCAN puts grey tin, the reference for Sn, about 0.1 eV per atom too far below white tin, the metal (against the real difference in Mehl et al., arXiv:2010.07168). So a metal's formation energy can be about 0.1 eV too high for each Sn atom, as our fit to measured intermetallics also finds, with a wide scatter. That changes its energy above the hull only where elemental Sn is a competing phase."], "values": {"formation_energy_eV_per_atom": -0.42, "energy_above_hull_meV_per_atom": 20, "cohesive_energy_eV_per_atom": 4.22, "band_gap_eV": 0.0, "states_at_fermi_level_per_eV_per_atom": 0.34, "unenhanced_sommerfeld_coefficient_mJ_per_K2_per_mol_of_atoms": 0.81, "density_g_per_cm3": 10.67, "volume_Å3_per_atom": 15.85, "magnetic_order": "none", "formation_energy_with_spin_orbit_eV_per_atom": -0.415, "band_gap_with_spin_orbit_eV": 0.0, "states_at_fermi_level_with_spin_orbit_per_eV_per_atom": 0.35, "dimensions_of_bonding": 3, "is_polar": false, "nearest_neighbours_Å": {"Pd–As": 2.44, "Pd–Sn": 2.7}, "neighbours": {"Pd1": "3 As (1 at 2.54, 1 at 2.60 and 1 at 2.64 Å), 1 Sn at 2.79 Å and 8 Pd at 2.83 to 2.97 Å", "Pd2": "2 As at 2.48 and 2.56 Å, 1 Sn at 2.75 Å and 8 Pd at 2.79 to 3.03 Å", "Pd3": "2 As at 2.44 and 2.54 Å, 1 Sn at 2.70 Å and 7 Pd at 2.74 to 2.93 Å", "Pd4": "1 As at 2.57 Å, 2 Sn at 2.77 and 2.89 Å and 9 Pd at 2.79 to 3.03 Å [1 more As at 3.28 Å]", "Sn": "10 Pd at 2.70 to 2.89 Å", "As": "8 Pd at 2.44 to 2.64 Å"}, "lowest_mixture_of_other_formulas": [{"formula": "Pd5SnAs", "space_group": "P4/mmm", "share_of_atoms": 0.636, "formation_energy_eV_per_atom": -0.48, "structure_is_by_analogy": true}, {"formula": "Pd3As", "space_group": "I-4", "share_of_atoms": 0.364, "formation_energy_eV_per_atom": -0.368, "structure_is_from": "the Materials Project"}], "energy_above_that_mixture_meV_per_atom": 20}, "structure": {"cell": {"a": 4.803, "b": 5.724, "c": 7.257, "alpha": 111.67, "beta": 104.47, "gamma": 97.05}, "sites": [["Pd", "2i", 0.1448, 0.8921, 0.3518], ["Pd", "2i", 0.2008, 0.4194, 0.382], ["Pd", "2i", 0.2452, 0.5912, 0.9599], ["Pd", "2i", 0.3846, 0.9089, 0.7667], ["Sn", "1a", 0, 0, 0], ["As", "2i", 0.4008, 0.3068, 0.6801]], "relaxed_in": "r²SCAN", "before_relaxation": {"source": "a calculated one from the Alexandria database", "space_group": "P-1", "cell": {"a": 4.84, "b": 5.746, "c": 7.366, "alpha": 111.59, "beta": 104.9, "gamma": 96.79}, "sites": [["Pd", "2i", 0.146, 0.8938, 0.3534], ["Pd", "2i", 0.1997, 0.4202, 0.3828], ["Pd", "2i", 0.2449, 0.5904, 0.9611], ["Pd", "2i", 0.386, 0.906, 0.7658], ["Sn", "1a", 0, 0, 0], ["As", "2i", 0.4001, 0.3088, 0.6808]]}}, "notes_on_the_results": {"notes": ["Through its 3 As, Pd1 shares edges with 2 Pd, and corners with 17 Pd (Pd–As–Pd 67 to 156°). Through their 2 As, Pd2 and Pd3 each share an edge with 1 Pd, and corners with 12 Pd (Pd–As–Pd 67 to 156°). Through its 1 As, Pd4 shares corners with 7 Pd (Pd–As–Pd 67 to 140°). That count leaves out Sn.", "The formation energy is relative to fcc Pd (ferromagnetic in r²SCAN, unlike the real metal; the moments lower that metal by about 10 meV per Pd atom), grey Sn and black As (not its usual form).", "The relaxed crystal is itself among the listed phases, one from Alexandria.", "No lower state came from starting with parallel spins."]}, "run_times": {"relaxation_and_ground_state": ["The learned potential PET-MAD, first guess at the structure, which DFT may not use (11 atoms): 14 s on 4 vCPUs (Intel Xeon).", "r²SCAN single point (11 atoms, 60 k-points, spin-polarised): 19 s on 4 vCPUs (AMD EPYC).", "r²SCAN single point, 4 runs (11 atoms): from 8 s (210 k-points, light settings) to 21 s (560 k-points) on 16 vCPUs (AMD EPYC), summing to 54 s.", "r²SCAN relaxation (11 atoms, 240 k-points, 6 steps): 18 s on 16 vCPUs (AMD EPYC).", "r²SCAN single point with band energies (11 atoms, 280 k-points, bands at 724 k-points): 28 s on 16 vCPUs (AMD EPYC).", "r²SCAN single point with density of states (11 atoms, 112 k-points, 896-point k-mesh for the density of states): 13 s on 16 vCPUs (AMD EPYC).", "r²SCAN+SOC single point with density of states (11 atoms, 112 k-points, 896-point k-mesh for the density of states): 83 s on 16 vCPUs (AMD EPYC).", "Together these used 54 vCPU-minutes."]}}